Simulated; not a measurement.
{"formula": "WO3", "space_group": "P-1", "property": "point defect", "of": {"defect": "Ta on W's site", "site": ["W", "2i", 0.2514, 0.5292, 0.7192]}, "method": {"name": "DD-RSH-CAM supercell at one k-point, with the atoms held where r²SCAN left them after a search in PBEsol, and corrected for its size", "program": "VASP 6.6.1, with our DFT code for the band gap and the permittivities, and pydefect 0.10.1 for the correction", "known_error": "Four deep acceptors' levels were 0.4 to 1.2 eV deeper than measured."}, "notes": ["The remaining notes are on the crystal's structure and ground state.", "The gap in r²SCAN is typically 20 to 30% too narrow, by our tests."], "caution": "Some of these results are doubtful; see the notes after them.", "values": {"stable_charges": null, "transition_levels": null}, "structure": {"cell": {"a": 7.361, "b": 7.525, "c": 7.734, "alpha": 89.02, "beta": 89.31, "gamma": 89.33}, "sites": [["W", "2i", 0.2429, 0.022, 0.284], ["W", "2i", 0.2488, 0.5244, 0.2167], ["W", "2i", 0.2514, 0.5292, 0.7192], ["W", "2i", 0.257, 0.0267, 0.7815], ["O", "2i", -0.0001, 0.9667, 0.2828], ["O", "2i", 0.0019, 0.4663, 0.7805], ["O", "2i", 0.2178, 0.5351, 0.4947], ["O", "2i", 0.2154, 0.0342, 1.0052], ["O", "2i", 0.2169, 0.2586, 0.276], ["O", "2i", 0.214, 0.7588, 0.7693], ["O", "2i", 0.2855, 0.7589, 0.2246], ["O", "2i", 0.2835, 0.2585, 0.731], ["O", "2i", 0.2823, 0.488, 0.9947], ["O", "2i", 0.2843, 0.9871, 0.5054], ["O", "2i", 0.4979, 0.4655, 0.282], ["O", "2i", 0.4996, 0.0331, 0.2153]], "relaxed_in": "r²SCAN", "starting_structure": "a measured one from the Crystallography Open Database"}, "ground_state": {"method": "r²SCAN", "program": "our DFT code", "energy_above_hull_meV_per_atom": 0, "magnetic_order": "none"}, "notes_on_the_results": {"notes": ["Charges from +3 to −1 were calculated, in a supercell of 64 atoms whose images lie 10.5 Å apart. There, at one mean-value k-point, away from Γ, VASP relaxed 15 defect structures with PBEsol, and then, with r²SCAN, the best at each charge that the defect held. A relaxation stops, often at its first step in the second functional, once it is predicted to gain under 4 meV more in the first or 8 meV in the second, and that gain is counted. One that runs out of steps may have up to 50 meV left. The size correction (after Kumagai and Oba) uses a static permittivity of 11 to 79 by axis. Of three sites it is on the one that is lowest at a charge of −1, by 0.00 and 0.03 eV in PBEsol. Its other charges were started only there, and on another site its levels may differ. Of the four sites that W has, only three were calculated.", "VASP then ran DD-RSH-CAM on six of the defect's structures and on the perfect cell, with the atoms held. Those are the states that were stable in r²SCAN or might become so, and the hybrid hasn't tested any other charge. The valence-band top is the perfect cell's highest level, moved by r²SCAN's step from its k-point to the true top, and the gap of 3.8 eV is DD-RSH-CAM's by our DFT code. These values leave out spin–orbit coupling, which narrows the ground state's gap by 0.05 eV. DD-RSH-CAM's share of exact exchange falls from 100% at short range to 19% at long range, which is the inverse of the crystal's electronic permittivity, and is half way between at 0.4 Å. Where a band edge is made of d levels whose shell isn't full, DD-RSH-CAM's gap can be far too wide: by 1 to 3 eV in the monoxides from MnO to NiO (Liu et al., 2020, J. Phys.: Condens. Matter 32, 015502). In our tests it is 0.7 eV too wide in TiO₂, whose shell is empty, and in LiCoO₂, whose cobalt has no moment, it is 6.5 eV where HSE06 gives 4.2.", "Its levels in DD-RSH-CAM aren't settled, since not every run finished soundly.", "Counting from the valence-band top, the study from r²SCAN's energies, in HSE06's gap of 3.0 eV, has (+3/+2) at 0.17 eV; (+2/−1) at 0.97 eV. That puts (+3/+2) 2.80 eV and (+2/−1) 2.00 eV below HSE06's conduction-band bottom. Not all of that study's levels are settled.", "These further numbers aren't settled. By DD-RSH-CAM's own states, at +2, +1, 0 and −1, the metastable (0/−1) lies 1.43 eV above the valence-band top, and (+2/−1) lies 1.88 eV above the valence-band top."]}, "run_times": {"this_property": ["Our DFT code, r²SCAN DFPT permittivity and Born charges with their ground state (32 atoms, 36 k-points, further k-points of its own for the field's response): 7.0 min on 16 vCPUs (Intel Xeon).", "Our DFT code, RPA@r²SCAN dielectric matrix at one q-point with its ground state (32 atoms, 2 k-points, 1,787 empty bands, 150 eV screening cutoff): 60 s on 16 vCPUs (AMD EPYC).", "Our DFT code, DD-RSH-CAM single point (32 atoms, 3×3×3 k-mesh): 2.0 min on 32 vCPUs (AMD EPYC).", "Our DFT code, r²SCAN single point (32 atoms, 3×3×3 k-mesh): 17 s on 4 vCPUs (Intel Xeon 6975P-C).", "Our DFT code, HSE06 single point (32 atoms, 3×3×3 k-mesh): 2.1 min on 32 vCPUs (AMD EPYC).", "Our DFT code, r²SCAN single point with band energies (32 atoms, 48 k-points, bands at 4 k-points): 31 s on 16 vCPUs (Intel Xeon).", "Our DFT code, r²SCAN DFPT Γ-point phonons, permittivity and Born charges with their ground state (32 atoms, 36 k-points, further k-points of its own for the field's response): 4.0 min on 16 vCPUs (AMD EPYC).", "pydefect, finite-size charge corrections, 28 runs: 2 to 4 s each on 4 vCPUs, summing to 68 s.", "Its runs, timed or not, include those on the perfect crystal, and the semilocal search for the defect's structures."]}}